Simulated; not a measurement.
{"formula": "Cs2PtO2", "space_group": "I4/mmm", "property": "magnetic ground state among collinear orders", "method": {"name": "r²SCAN+rVV10", "program": "dft", "known_error": "On insulators without a U in our tests, it told rightly whether a magnet has a net moment or is an antiferromagnet in 124 of 135, missed measured ordered moments by 0.4 μB on average, and gave an order to 9 of 22 that really have none. Its competing phases and elements may have used any of our builds. Put on one zero, their energies agreed within 0.13 meV per atom in nine of ten, but about one magnetic run in fifty ended in another state."}, "notes": ["The moments are spins alone, and a site's is that within a sphere whose radius is about 0.4 of its atom's shortest bond.", "The values with spin–orbit coupling rest on a further run, with no atom moved and the spins started along c. All the others leave it out.", "Without a U, the gap in r²SCAN+rVV10 of a compound with moments on an open d shell can be several times too narrow.", "With spin–orbit coupling a gap in r²SCAN+rVV10 is usually too narrow, so it needn't be nearer the real one than the gap without.", "The magnetic orders were compared without spin–orbit coupling, which is strong on Pt, and can change which is lowest."], "caution": "Some of these results are doubtful; see the notes after them.", "values": {"magnetic_order": "antiferromagnetic", "kind_of_order_is_decided_in_this_method": true, "net_moment_μB_per_formula_unit": 0.0, "site_moments_μB": {"Pt": [0.69, -0.69], "O": [0.44, -0.44]}, "with_spin_orbit": {"sizes_of_spin_moments_μB": {"Pt": 0.67, "O": 0.44}}, "without_it_on_the_same_k_points": {"sizes_of_spin_moments_μB": {"Pt": 0.69, "O": 0.44}}, "list_of_orders": [{"order": "the ground state's order (spins opposed in half of the Pt–Pt pairs at 4.41 Å and half at 7.56 Å)", "energy_meV_per_magnetic_atom": -2.8}, {"order": "spins opposed in all of the Pt–Pt pairs at 4.41 Å and half at 7.56 Å", "energy_meV_per_magnetic_atom": -1.1}, {"order": "parallel spins", "energy_meV_per_magnetic_atom": 0}, {"order": "spins opposed in none of the Pt–Pt pairs at 4.41 Å and all at 7.56 Å", "energy_meV_per_magnetic_atom": 0.1}]}, "structure": {"cell": {"a": 4.414, "c": 13.782}, "sites": [["Cs", "4e", 0, 0, 0.3524], ["Pt", "2a", 0, 0, 0], ["O", "4e", 0, 0, 0.1336]], "relaxed_in": "r²SCAN+rVV10", "starting_structure": "a calculated one, made by putting other elements into a structure from the Materials Project or the Crystallography Open Database and relaxing it with the learned potential PET-OMat"}, "ground_state": {"method": "r²SCAN+rVV10", "program": "dft", "energy_above_hull_meV_per_atom": 0}, "notes_on_the_results": {"notes": ["By their coarse meshes of k-points, the list's energies can be several meV off.", "Spins are opposed in half of the Pt–Pt pairs at 4.41 Å and in all at 6.24 Å. The spins form alternating (101) layers, 4.2 Å apart.", "This is the lowest state found from five collinear starts. The list's distances and energies, per Pt, are from rougher runs with fewer k-points, on the structure relaxed from parallel spins. With the full k-points, and relaxed only where that promised a gain, this state lies 2.8 meV per Pt below parallel spins. Relaxing this order promised next to no gain, so its structure is the one to which the parallel start relaxed. The list leaves out the state without moments, which lies at +745."]}}